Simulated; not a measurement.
{"formula": "BaGa2GeS6", "space_group": "P1", "property": "electronic permittivity and Born charges", "method": {"name": "HSE06 perturbation theory, with the ions held, on the structure from r²SCAN", "program": "dft", "known_error": "In our tests of HSE06 on 19 crystals without moments, the electronic permittivity was typically 2% from the measured one, and at worst 35% too low."}, "notes": ["The indices and the reflectance, at normal incidence, hold well below the gap and above the vibrations, and the polarisability is by Clausius and Mossotti's relation. A single permittivity is a mean over directions, and the single index and the reflectance follow from the mean electronic permittivity. The principal indices are listed lowest first, and the birefringence is their spread.", "Tensors have x along a and y in the plane of a and b, and a Born tensor is that of the atom at its site's listed position, with a row for each direction of the field. An element's sites are numbered in the structure's order.", "The structure's stability wasn't tested in HSE06.", "The remaining notes are on the crystal's structure and ground state.", "The gap in r²SCAN is typically 20 to 30% too narrow, by our tests."], "values": {"electronic_permittivity": 5.1, "refractive_index": 2.26, "principal_refractive_indices": [2.23, 2.246, 2.295], "birefringence": 0.065, "reflectance_below_the_gap": 0.149, "electronic_polarisability_Å3_per_formula_unit": 32.6, "electronic_permittivity_tensor": [[5.09, 0.04, 0.1], [0.04, 5.08, 0.11], [0.1, 0.11, 5.11]], "born_charges_e": [{"site": "Ba", "mean": 3.03, "tensor": [[3.03, 0.07, 0.13], [-0.03, 3.01, 0.14], [0.11, 0.05, 3.04]]}, {"site": "Ga1", "mean": 2.61, "tensor": [[2.59, -0.28, -0.56], [0.18, 2.34, -0.22], [0.35, 0.42, 2.9]]}, {"site": "Ga2", "mean": 2.57, "tensor": [[2.35, -0.1, 0.04], [0.34, 2.91, 0.53], [-0.07, -0.55, 2.46]]}, {"site": "Ge", "mean": 2.76, "tensor": [[3.03, 0.37, 0.6], [-0.49, 2.7, -0.24], [-0.16, 0.22, 2.56]]}, {"site": "S1", "mean": -1.89, "tensor": [[-1.74, -0.04, 0.24], [-0.11, -1.83, 0.42], [0.28, 0.52, -2.08]]}, {"site": "S2", "mean": -1.73, "tensor": [[-2.27, 0.36, 0.34], [0.29, -1.46, -0.02], [0.3, -0.1, -1.48]]}, {"site": "S3", "mean": -1.94, "tensor": [[-1.66, -0.15, -0.14], [-0.29, -1.57, -0.23], [-0.33, -0.11, -2.61]]}, {"site": "S4", "mean": -1.76, "tensor": [[-1.64, 0.41, -0.12], [0.44, -2.13, 0.36], [-0.03, 0.32, -1.51]]}, {"site": "S5", "mean": -1.82, "tensor": [[-1.41, -0.11, -0.29], [0.02, -2.3, -0.54], [-0.13, -0.43, -1.76]]}, {"site": "S6", "mean": -1.82, "tensor": [[-2.28, -0.51, -0.24], [-0.36, -1.67, -0.19], [-0.33, -0.35, -1.52]]}]}, "structure": {"cell": {"a": 6.245, "b": 6.287, "c": 6.389, "alpha": 99.55, "beta": 102.36, "gamma": 99.21}, "sites": [["Ba", "1a", 0, 0, 0], ["Ga", "1a", 0.2026, 0.4759, 0.5876], ["Ga", "1a", 0.4652, 0.6126, 0.174], ["Ge", "1a", 0.6181, 0.1887, 0.4479], ["S", "1a", 0.1296, 0.5603, 0.2535], ["S", "1a", 0.2946, 0.1356, 0.5388], ["S", "1a", 0.4277, 0.7439, 0.8619], ["S", "1a", 0.5659, 0.2763, 0.1216], ["S", "1a", 0.748, 0.8777, 0.4159], ["S", "1a", 0.8837, 0.4138, 0.7164]], "relaxed_in": "r²SCAN", "starting_structure": "a calculated one from the Materials Project"}, "ground_state": {"method": "r²SCAN", "program": "dft", "energy_above_hull_meV_per_atom": 0, "magnetic_order": "none"}, "run_times": {"this_property": ["HSE06 single point (10 atoms, 18 k-points): 12 s on 16 vCPUs (AMD EPYC).", "HSE06 DFPT permittivity and Born charges with their ground state (10 atoms, 18 k-points, further k-points of its own for the field's response): 2.2 min on 16 vCPUs (AMD EPYC).", "Together these used 38 vCPU-minutes."]}}